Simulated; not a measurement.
{"formula": "Ag2SnAsS4", "space_group": "P1", "property": "orbital make-up of the electronic states", "method": {"name": "r²SCAN, with Löwdin's projections of the states", "program": "our DFT code", "known_error": "In our tests on 61 crystals, our DFT code and VASP agreed within 0.05 eV on a centre and 1 point on a share nine times in ten, but another choice of orbitals often changes a share by 10 to 60% of itself, and typically moves a centre by 0.1 eV, or by 0.3 for an early metal's d and 0.7 for a metal's p."}, "notes": ["Our DFT code projects the states on free atoms' orbitals, made orthogonal by Löwdin's method, and our own script averages over energy, so counts and shares are approximate.", "A shell's centre is the mean energy of the middle 80% of its filled states, over all its element's atoms, and its marks are the means around their 10% and 90% points. Its count includes its share of the bonds, so a formally empty shell has one too.", "Energies are from the Fermi level, and states are counted down to −12 eV, or −17 for Sn 5s, Sn 5p, As 4s, As 4p and S 3p. A shell may have gaps between its marks, so its centre is a mean and needn't be a level. Weight in a distant band can pull a mark far out, and the centre too.", "Densities of states are of both spins, and are converged to about 5%, except beside narrow peaks and in dips. Those at the Fermi level are averaged over about 0.1 eV, so beside a steep edge they take in its tail.", "The rest of the states lies in shells that aren't named, such as most elements' outer s, or in no orbital, as between the atoms. Most metals' empty p shells aren't projected on, so their neighbours' counts and shares take in part of that weight.", "These states are calculated without spin–orbit coupling, which would split Sn 5p."], "values": {"filled_shells": {"Ag 4d": {"electrons_per_atom": 9.8, "centre_eV": -3.52, "lower_mark_eV": -4.7, "upper_mark_eV": -2.0}, "Sn 5s": {"electrons_per_atom": 1.6, "centre_eV": -6.17, "lower_mark_eV": -11.2, "upper_mark_eV": -0.5}, "Sn 5p": {"electrons_per_atom": 1.8, "centre_eV": null, "lower_mark_eV": null, "upper_mark_eV": -1.2}, "As 4s": {"electrons_per_atom": 1.8, "centre_eV": -10.74, "lower_mark_eV": -15.3, "upper_mark_eV": -2.5}, "As 4p": {"electrons_per_atom": 2.7, "centre_eV": null, "lower_mark_eV": null, "upper_mark_eV": -1.5}, "S 3p": {"electrons_per_atom": 4.6, "centre_eV": -3.42, "lower_mark_eV": -6.3, "upper_mark_eV": -0.9}}, "states_at_the_fermi_level_per_eV_per_atom": 0.56, "mean_states_per_eV_per_atom_in_ranges_from_the_fermi_level": {"−1.5 to 0 eV": 0.46, "−0.3 to 0 eV": 0.41, "0 to 0.3 eV": 0.39, "0 to 1.5 eV": 0.084}, "shares_at_the_fermi_level_percent": {"S 3p": 55, "Sn 5s": 15, "Ag 4d": 11, "Sn 5p": 6, "As 4p": 5, "As 4s": 2, "the rest": 6}, "states_at_the_fermi_level_per_eV_per_atom_of_its_element": {"Ag 4d": 0.24, "Sn 5s": 0.65, "Sn 5p": 0.26, "As 4s": 0.083, "As 4p": 0.23, "S 3p": 0.62}}, "structure": {"cell": {"a": 4.034, "b": 6.531, "c": 6.734, "alpha": 82.49, "beta": 88.65, "gamma": 74.31}, "sites": [["Ag", "1a", 0, 0, 0], ["Ag", "1a", 0.2072, 0.5375, 0.7377], ["Sn", "1a", 0.6762, 0.5125, 0.2286], ["As", "1a", 0.5137, 0.0151, 0.5124], ["S", "1a", 0.2324, 0.3036, 0.0842], ["S", "1a", 0.6049, 0.8247, 0.8257], ["S", "1a", 0.7396, 0.286, 0.5791], ["S", "1a", 0.984, 0.7872, 0.3706]], "relaxed_in": "r²SCAN", "starting_structure": "a calculated one from the Alexandria database"}, "ground_state": {"method": "r²SCAN", "program": "our DFT code", "energy_above_hull_meV_per_atom": 91, "magnetic_order": "none"}, "notes_on_the_results": {"notes": ["Part of Sn 5p lies far down, among the s bands, which pull its lower mark down to −13.5 eV, and can pull its centre too, which comes out at −5.29 eV, so neither is given as a value.", "Part of As 4p lies far down, among the s bands, which pull its lower mark down to −12.9 eV, and can pull its centre too, which comes out at −5.13 eV, so neither is given as a value.", "Within 1.5 eV of the Fermi level the density of states, per eV and atom and averaged over about 0.1 eV, is highest (0.65) at the lower end of that range. Unaveraged, it is under 0.002, as in a gap or a very light band, from about +0.48 to +1.58 eV."]}, "run_times": {"this_property": ["Our DFT code, r²SCAN single point with density of states (8 atoms, 324 k-points, 1,870-point k-mesh for the density of states): 79 s on 16 vCPUs (AMD EPYC)."]}}